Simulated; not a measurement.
{"formula": "SnGe7Te8", "space_group": "R3m", "property": "pair of antisites", "of": {"defect": "Ge and Sn on each other's sites", "charge": 0}, "method": {"name": "r²SCAN+rVV10 supercell, relaxed in a fixed cell", "program": "dft", "known_error": "It wasn't checked against measurement; in seven tests a larger cell changed it by up to 0.34 eV, and may change it by more where the two atoms aren't neighbours or leave their sites."}, "notes": ["Two nearby atoms of unlike elements, from among Ge, Sn and Te, were exchanged in a supercell of 64 atoms that repeats every 12.1 Å, and all atoms were relaxed in the fixed cell.", "Only the neutral defect was calculated, though in a crystal with a gap a charged one may cost less.", "An element's sites are numbered in the order in which the structure lists them.", "The values leave out spin–orbit coupling."], "caution": "The crystal's structure or ground state is in some doubt; see the notes after the results.", "structure": {"cell": {"a": 8.415, "c": 21.837}, "sites": [["Sn", "3a", 0, 0, 0], ["Ge", "3a", 0, 0, 0.4979], ["Ge", "9b", 0.1672, 0.8328, 0.3267], ["Ge", "9b", 0.1662, 0.8338, 0.8279], ["Te", "3a", 0, 0, 0.2611], ["Te", "3a", 0, 0, 0.7614], ["Te", "9b", 0.1619, 0.8381, 0.5923], ["Te", "9b", 0.1685, 0.8315, 0.0964]], "relaxed_in": "r²SCAN+rVV10", "starting_structure": "an ordered model of a disordered alloy, made by putting other elements into a structure from the Materials Project or the Crystallography Open Database and relaxing it with the learned potential PET-OMat"}, "values": {"energy_to_exchange_two_nearby_atoms_eV": -0.02}, "ground_state": {"method": "r²SCAN+rVV10", "program": "dft", "energy_above_hull_meV_per_atom": 30, "magnetic_order": "none"}, "notes_on_the_results": {"notes": ["The cheapest pair is Ge3–Sn (4.47 Å), whose exchange takes −0.02 eV. Since that is below zero, the crystal is lower with some atoms exchanged than in this order.", "The mean distance to the atoms that were nearest to each site goes from 2.83 to 2.99 Å with Sn on Ge3's site (3 Te) and from 3.11 to 3.04 Å with Ge on Sn's site (6 Te, which end at 2.81 to 3.28 Å).", "The crystal's gap in r²SCAN+rVV10 is 0.37 eV, and the swap leaves no level deep in it, and no free electrons or holes.", "A learned potential (PET-OMat) gave DFT its first guesses, and found no other low minimum by pushing the atoms around this pair, leaving aside any in which it goes back. Also relaxed: Ge3–Sn (4.28 Å), at the same energy; Ge2–Sn (4.21 Å), at the same energy; Ge1–Sn (6.04 Å), 0.10 eV higher; another Ge1–Sn (6.04 Å), 0.10 eV higher. Further pairs were relaxed only with that potential, which puts Ge2–Te3 (2.81 Å), Ge3–Te4 (2.83 Å), Ge2–Te1 (2.83 Å) and 17 more higher, though it can misrank them.", "The remaining notes are on the crystal's structure and ground state.", "In r²SCAN+rVV10, a gap as narrow as this crystal's is often half the real one, or less."]}, "run_times": {"this_property": ["The learned potential PET-OMat, relaxations of a supercell with an antisite pair (64 atoms, 25 defect positions): 34 s on 16 vCPUs (Intel Xeon).", "r²SCAN+rVV10 relaxation in a fixed cell, 6 runs (64 atoms, 2×2×2 k-mesh): from 48 s (5 steps) to 75 s (4 steps) on 16 vCPUs (AMD EPYC), summing to 5.7 min.", "r²SCAN+rVV10 single point, 15 runs (64 atoms): from 60 s (2×2×2 k-mesh, spin-polarised) to 1.9 min (3×3×3 k-mesh) on 16 vCPUs (AMD EPYC), summing to 19 min.", "r²SCAN+rVV10 single point, 2 runs (16 atoms): 11 s (32 k-points) and 19 s (108 k-points) on 4 vCPUs (AMD EPYC).", "Together these used 6.9 vCPU-hours.", "Its runs, timed or not, include those on the perfect crystal."]}}